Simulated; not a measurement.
{"formula": "BaMg4Ge3", "space_group": "P4/mmm", "property": "electron–phonon coupling and superconductivity", "method": {"name": "An attempt at harmonic phonons and their coupling to the electrons by linear response in r²SCAN, without spin–orbit coupling, and then at the isotropic Eliashberg equations, with an assumed μ* of 0.13, the conventional value (arXiv:cond-mat/9604124), which we take at the phonons' root mean square energy", "program": "dft"}, "notes": ["The DFT code relaxed the crystal again in r²SCAN, where its volume is the same. Linear response gave its harmonic phonons and their coupling to the electrons, on a mesh that stands for a supercell 13 Å wide. The electrons' smearing of 0.4 eV, with which the phonons were calculated, can hide a weak charge-density wave. For the sums over the Fermi surface, the phonons and their coupling were interpolated onto a much denser mesh."], "caution": "Some of these results are doubtful; see the notes after them.", "values": {"electron_phonon_coupling_lambda": null, "superconducting_temperature_K": null}, "structure": {"cell": {"a": 4.63, "c": 8.735}, "sites": [["Ba", "1a", 0, 0, 0], ["Mg", "4i", 0, 0.5, 0.3192], ["Ge", "1b", 0, 0, 0.5], ["Ge", "2h", 0.5, 0.5, 0.1482]], "relaxed_in": "r²SCAN", "starting_structure": "a measured one from the Crystallography Open Database"}, "ground_state": {"method": "r²SCAN", "program": "dft", "energy_above_hull_meV_per_atom": 0, "magnetic_order": "none"}, "notes_on_the_results": {"notes": ["No value is given. It is a semimetal or a poor metal, with a plasma energy of 1.0 eV in r²SCAN, whose few carriers depend too much on the functional and the mesh.", "The run's numbers follow all the same. They may be far off.", "Coupling: λ = 0.10, with 0.08 states per eV per atom at r²SCAN's Fermi level. The phonons that couple have a logarithmic mean of 14.8 meV and a root mean square of 19.3 meV, so λ⟨ω²⟩ = 38 meV². That product goes inversely as the mass of the atoms that move, so it weighs light atoms most, and compares the strength of scattering only between crystals of like masses. The highest phonon is 38.6 meV.", "Phonons under 12.8 meV give half of λ. By wavevector, the 12% of the zone that couples most strongly gives half. The three lowest of the 24 branches give 15%. By the atoms that move, Ba gives 0.02, Mg gives 0.03 and Ge gives 0.05.", "Transition: the isotropic Eliashberg equations give none down to 0.1 K with an assumed repulsion of μ* = 0.13, or even 0.10.", "The coupling makes the electrons 1 + λ = 1.10 times as heavy, and with that their heat capacity over the temperature is γ = 1.69 mJ/(mol K²) per formula unit. The bands alone give a plasma energy of E = 1.0 eV and a Fermi speed of v = 0.34 × 10⁶ m/s, in the mean over directions. With no isotropic transition, no gap, penetration depth or coherence length is given.", "With an eighth of the points on the mesh for the Fermi surface, λ comes out 11% lower. That is usually mostly the coarser mesh's own error, and no error bar. The density of states on the mesh for the Fermi surface is 11% below the converged one, so λ is probably about as much too low. The figure that is given for the states at the Fermi level is the converged one, and not the mesh's. The phonons' own mesh wasn't refined. At q = (0, 0, 0.5), q = (0.5, 0, 0.5) and q = (0.5, 0.5, 0.5) in the reciprocal axes of the cell that is given, where a distortion would double the primitive cell, the phonons are merely interpolated, so an instability there could be missed."], "on_the_method": {"known_error": "In our tests on 39 superconductors it gave 0.3 to 5.5 times the measured transition temperature, and typically 1.3 times, on 20 its λ was typically 1.5 times the value inferred from experiment, and a few metals that hardly superconduct, or don't, got transitions of up to 12 K. Those runs had passed the checks that this one failed."}}, "run_times": {"this_property": ["r²SCAN single point, 2 runs (8 atoms): 10 s (75 k-points) and 12 s (486 k-points) on 4 vCPUs (AMD EPYC).", "r²SCAN relaxation (8 atoms, 192 k-points, 2 steps): 13 s on 4 vCPUs (AMD EPYC).", "r²SCAN DFPT electron–phonon coupling with its ground state, Boltzmann resistivity and Eliashberg equations (8 atoms, 216 k-points, 8-point q-mesh, 4,096-point fine k- and q-mesh): 21 min on 60 vCPUs (Intel Xeon).", "Together these used 21 vCPU-hours."]}}